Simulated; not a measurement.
{"formula": "La4Pd3Sn", "space_group": "Pmm2", "property": "relaxed structure and formation energy", "method": {"name": "r²SCAN", "program": "dft", "known_error": "On alloys and other crystals with few anions or none in our tests, it missed measured formation enthalpies by 0.05 eV per atom and volumes by 1.5% on average. Its competing phases and elements may have used any of our builds. Put on one zero, their energies agreed within 0.13 meV per atom in nine of ten, but about one magnetic run in fifty ended in another state."}, "notes": ["A learned potential took the relaxation's first steps, and DFT finished it. No distortion of lower symmetry was looked for, except any that an order of spins or orbitals brings, so the crystal may be unstable against one.", "The values with spin–orbit coupling rest on a further run, with no atom moved. All the others leave it out.", "The hull is built from a list of measured and predicted phases of these elements, in the same method. Most of those were relaxed by a learned potential and then loosely by DFT, which in a few left the potential's cell as it was.", "In our tests the cohesive energies of 22 transition metals missed by 0.4 eV per atom on average, and a compound carries its elements' errors in proportion.", "The states at the Fermi level are averaged over about 0.1 eV.", "A label such as La1 counts that element's sites, in the structure's order.", "The formation energy is relative to double hcp La, fcc Pd (ferromagnetic in r²SCAN, unlike the real metal; the moments lower that metal by about 10 meV per Pd atom) and grey Sn.", "Our list of phases has no other structure of this formula, so none was compared.", "r²SCAN puts grey tin, the reference for Sn, about 0.1 eV per atom too far below white tin, the metal (against the real difference in Mehl et al., arXiv:2010.07168). So a metal's formation energy can be about 0.1 eV too high for each Sn atom, as our fit to measured intermetallics also finds, with a wide scatter. That changes its energy above the hull only where elemental Sn is a competing phase."], "structure": {"cell": {"a": 4.215, "b": 4.647, "c": 11.208}, "sites": [["La", "1a", 0, 0, 0], ["La", "1b", 0, 0.5, 0.2943], ["La", "1c", 0.5, 0, 0.5106], ["La", "1d", 0.5, 0.5, 0.7669], ["Pd", "1a", 0, 0, 0.7241], ["Pd", "1b", 0, 0.5, 0.5607], ["Pd", "1c", 0.5, 0, 0.2352], ["Sn", "1d", 0.5, 0.5, 0.0679]], "relaxed_in": "r²SCAN", "before_relaxation": {"source": "a calculated one from the Alexandria database", "space_group": "Pmm2", "cell": {"a": 4.181, "b": 4.644, "c": 11.336}, "sites": [["La", "1a", 0, 0, 0], ["La", "1b", 0, 0.5, 0.2949], ["La", "1c", 0.5, 0, 0.5127], ["La", "1d", 0.5, 0.5, 0.7708], ["Pd", "1a", 0, 0, 0.7265], ["Pd", "1b", 0, 0.5, 0.5609], ["Pd", "1c", 0.5, 0, 0.236], ["Sn", "1d", 0.5, 0.5, 0.0696]]}}, "values": {"formation_energy_eV_per_atom": -0.826, "energy_above_hull_meV_per_atom": 54, "cohesive_energy_eV_per_atom": 4.74, "band_gap_eV": 0.0, "states_at_fermi_level_per_eV_per_atom": 0.67, "unenhanced_sommerfeld_coefficient_mJ_per_K2_per_mol_of_atoms": 1.58, "density_g_per_cm3": 7.52, "volume_Å3_per_atom": 27.44, "magnetic_order": "none", "formation_energy_with_spin_orbit_eV_per_atom": -0.826, "band_gap_with_spin_orbit_eV": 0.0, "states_at_fermi_level_with_spin_orbit_per_eV_per_atom": 0.66, "dimensions_of_bonding": 3, "is_polar": true, "nearest_neighbours_Å": {"Pd–Pd": 2.96, "La–Pd": 2.99, "Pd–Sn": 2.99}, "neighbours": {"La1": "3 Pd (1 at 3.09 and 2 at 3.37 Å), 4 Sn at 3.23 Å and 6 La (2 at 4.03 and 4 at 4.08 Å)", "La2": "5 Pd (1 at 2.99 and 4 at 3.21 Å), 2 Sn at 3.30 Å and 6 La (4 at 3.96 and 2 at 4.03 Å)", "La3": "7 Pd (1 at 3.09 and 6 at 3.19 Å) and 6 La (2 at 3.69 and 4 at 3.96 Å)", "La4": "6 Pd (2 at 3.13 and 4 at 3.17 Å), 1 Sn at 3.37 Å and 2 La at 3.69 Å", "Pd1 and Pd2": "2 Pd at 2.96 Å and 7 La at 2.99 to 3.19 Å", "Pd3": "2 Sn at 2.99 Å and 7 La (1 at 3.09, 4 at 3.21 and 2 at 3.37 Å)", "Sn": "2 Pd at 2.99 Å and 7 La (4 at 3.23, 2 at 3.30 and 1 at 3.37 Å)"}, "lowest_mixture_of_other_formulas": [{"formula": "LaPd", "space_group": "Cmcm", "share_of_atoms": 0.625, "formation_energy_eV_per_atom": -0.844, "structure_is_from": "the Materials Project"}, {"formula": "La3PdSn2", "space_group": "Pnma", "share_of_atoms": 0.375, "formation_energy_eV_per_atom": -0.939, "structure_is_from": "Alexandria"}], "energy_above_that_mixture_meV_per_atom": 54}, "notes_on_the_results": {"notes": ["The relaxed crystal is itself among the listed phases, one from Alexandria.", "No lower state came from starting with parallel or opposed spins."]}, "run_times": {"relaxation_and_ground_state": ["The learned potential PET-MAD, first guess at the structure, which DFT may not use (8 atoms): 18 s on 4 vCPUs (AMD EPYC).", "r²SCAN single point, 11 runs (8 atoms): from 16 s (168 k-points, light settings) to 49 s (432 k-points) on 4 vCPUs (AMD EPYC), summing to 5.9 min.", "r²SCAN single point, 2 runs (16 atoms, spin-polarised, light settings): 33 s (90 k-points) and 43 s (96 k-points) on 16 vCPUs (AMD EPYC).", "r²SCAN relaxation (8 atoms, 192 k-points, 5 steps): 18 s on 16 vCPUs (AMD EPYC).", "r²SCAN single point with band energies (8 atoms, 210 k-points, bands at 186 k-points): 19 s on 16 vCPUs (AMD EPYC).", "r²SCAN single point with density of states (8 atoms, 96 k-points, 768-point k-mesh for the density of states): 16 s on 16 vCPUs (AMD EPYC).", "r²SCAN+SOC single point with density of states (8 atoms, 96 k-points, 768-point k-mesh for the density of states): 58 s on 16 vCPUs (AMD EPYC).", "Together these used 75 vCPU-minutes."]}}